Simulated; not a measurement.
{"formula": "ScInF6", "space_group": "R-3", "property": "effective masses", "method": {"name": "r²SCAN without spin–orbit coupling or phonons, as the bare bands' conductivity masses, averaged over each edge's carriers at 300 K", "program": "The DFT code and BoltzTraP2 26.3.1", "known_error": "We have no test on bands as narrow as its holes', whose masses depend strongly on the functional, and whose real carriers often hop as small polarons, while in our tests the electrons' masses of 12 semiconductors were 8% off HSE06's."}, "notes": ["A carrier's mass is the harmonic mean over directions.", "The distance to the next band is the least at one k-point, among the states within 0.1 eV of the edge.", "The remaining notes are on the crystal's structure and ground state.", "The gap of a halide in r²SCAN is typically 25 to 35% too narrow, by our tests."], "structure": {"cell": {"a": 5.452, "c": 14.249}, "sites": [["Sc", "3a", 0, 0, 0], ["In", "3b", 0, 0, 0.5], ["F", "18f", 0.0052, 0.4027, 0.7487]], "relaxed_in": "r²SCAN", "starting_structure": "a calculated one, made by putting other elements into a structure from the Materials Project or the Crystallography Open Database and relaxing it with the learned potential PET-OMat"}, "values": {"electron_mass_mₑ": 0.72, "electron_masses_by_direction_mₑ": {"in the ab plane": 0.74, "along c": 0.7}, "electron_density_of_states_mass_mₑ": 0.71, "effective_density_of_conduction_states_at_300_K_per_cm3": 1.5e+19, "conduction_bottom_at": "Γ", "distance_to_the_next_conduction_band_eV": 0.91, "hole_mass_mₑ": 8.7, "hole_masses_by_direction_mₑ": {"in the ab plane": 10, "along c": 6.8}, "hole_density_of_states_mass_mₑ": 16, "effective_density_of_valence_states_at_300_K_per_cm3": 1.6e+21, "valence_top_at": "Γ", "distance_to_the_next_valence_band_eV": 0.0}, "ground_state": {"method": "r²SCAN", "program": "dft", "energy_above_hull_meV_per_atom": 1, "magnetic_order": "none"}, "notes_on_the_results": {"notes": ["Two bands meet at the valence top."]}, "run_times": {"this_property": ["r²SCAN single point with band energies, 2 runs (8 atoms, 98 k-points): 8 s (bands at 74 k-points) and 8 s (bands at 121 k-points) on 4 vCPUs (AMD EPYC).", "r²SCAN single point with band energies, 3 runs (8 atoms, 98 k-points): from 7 s (bands at 285 k-points) to 8 s (bands at 320 k-points) on 16 vCPUs (AMD EPYC), summing to 22 s.", "BoltzTraP2, band interpolation and Boltzmann transport (8 atoms, 9 bands, 456 irreducible k-points): 11 s on 4 vCPUs (AMD EPYC).", "Together these used 7.7 vCPU-minutes."]}}